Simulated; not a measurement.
{"formula": "Co3Pt5", "space_group": "P4/mmm", "property": "vacancy", "of": {"defect": "Co vacancy", "site": ["Co", "2h", 0.5, 0.5, 0.3775], "charge": 0}, "method": {"name": "r²SCAN supercell, relaxed in a fixed cell", "program": "dft", "known_error": "In 25 pure metals the vacancy's energy was 0.3 eV from the measured one on average and up to 1.1 eV off; no alloy or metallic compound was checked, and of magnetic compounds only two oxides, whose O vacancies were 0.3 and 0.9 eV too high."}, "notes": ["It is in a ferromagnetic supercell of 96 atoms that repeats every 9.8 Å.", "In the compound the chemical potential of Co is at most its element's, and wherever it is lower, the vacancy costs less by as much.", "An element's sites are numbered in the order in which the structure lists them.", "The values leave out spin–orbit coupling.", "The remaining notes are on the crystal's structure and ground state.", "r²SCAN can give a metal moments that are too large, or that the real one lacks, and can choose the wrong order."], "values": {"formation_energy_with_its_atom_put_in_its_element_eV": 1.42, "the_same_with_no_atom_moved_eV": 1.55, "element_as": "ferromagnetic fcc Co (space group Fm-3m, lower in r²SCAN than its usual form)", "change_of_net_moment_muB": -2.2}, "structure": {"cell": {"a": 2.704, "c": 15.154}, "sites": [["Co", "1a", 0, 0, 0], ["Co", "2h", 0.5, 0.5, 0.3775], ["Pt", "1b", 0, 0, 0.5], ["Pt", "2g", 0, 0, 0.2593], ["Pt", "2h", 0.5, 0.5, 0.1191]], "relaxed_in": "r²SCAN", "starting_structure": "a calculated one from the Alexandria database"}, "ground_state": {"method": "r²SCAN", "program": "dft", "energy_above_hull_meV_per_atom": 0, "magnetic_order": "ferromagnetic"}, "notes_on_the_results": {"notes": ["Of the sites that DFT relaxed, the cheapest is Co2.", "Relaxing moves the nearest atoms: 8 Pt by 0.06 Å inwards; 4 Co by 0.07 Å outwards.", "A learned potential (PET-OMat) gave DFT its first guesses, and found no other low minimum by pushing the atoms around this vacancy. Also relaxed: Co1, 0.11 eV higher (its largest move is Pt's 0.06 Å)."]}, "run_times": {"this_property": ["The learned potential PET-OMat, relaxations of a supercell with a vacancy (95 atoms, 2 defect positions): 46 s on 16 vCPUs (AMD EPYC).", "r²SCAN relaxation in a fixed cell, 3 runs (15 k-points, spin-polarised, 4 steps): from 2.0 min to 5.7 min (both of those: 95 atoms) on 16 vCPUs (AMD EPYC), summing to 13 min.", "r²SCAN single point, 5 runs (spin-polarised): from 28 s (8 atoms, 1,620 k-points) to 20 min (95 atoms, 135 k-points) on 16 vCPUs (AMD EPYC), summing to 37 min.", "r²SCAN single point (8 atoms, 180 k-points, spin-polarised): 21 s on 4 vCPUs (AMD EPYC).", "Together these used 14 vCPU-hours.", "Its runs, timed or not, include those on the perfect crystal, but not any shared ones behind its element's energy."]}}